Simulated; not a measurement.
{"material": "amorphous Ho₂Si₂O₇ on Si", "family": "amorphous insulators on silicon, germanium and other cubic channels", "design": {"channel": "Si", "host": "Si", "guest": "Ho", "share": 0.5, "nitrogen": 0}, "what": "one cell of amorphous Ho₂Si₂O₇", "formula": "Ho20O70Si20", "method": "Quenched from the melt with the learned potential PET-MAD, which also gave the vibrations, and relaxed with its cell in r²SCAN (our DFT code). The gap with vibrations is from one snapshot, so its difference from the gap at rest is noisy. A gap is at Γ. It passes over one filled level for every 20 anions, and up to as many empty ones that are spread over fewer than ten atoms. The optical permittivity is from r²SCAN in VASP.", "check_against_measurements": {"summary": "This method failed its check, against internal photoemission from one group on 12 channels and photoemission from seven groups on silicon. Between channels, a change in the insulator's conduction edge over the channel's valence edge was 0.68 eV off (root mean square), where 0.5 was allowed and predicting no change gives 0.70. A change of insulator was 0.69 eV off for electrons, against 0.64, and 0.87 for holes, against 0.92. Without silica, both were about twice as far off as predicting no change. Against internal photoemission, the conduction edges of insulators other than silica lay 0.5 eV too low on silicon, on average, and 0.5 eV too high on germanium. Barriers for holes were 0.7 eV too high on average, and Al₂O₃'s and HfO₂'s on silicon 0.9 to 2.3 eV too high. Nine of the alloy channels weren't compared, SiGe among them. The channel's gap, which the barrier for electrons subtracts, is unchecked, as are the density, the permittivity and the bonds.", "properties": {}}, "known_limit": "Where our DFT code holds a lanthanide's 4f shell in the core, it uses pslibrary's PAW files with an added f projector. That projector was set by agreement with VASP, so a repeat in VASP isn't wholly independent.", "caveats": ["The learned potential treated Ho as Y. DFT has Ho with its 4f shell in the core, so the edges leave out any 4f levels.", "By our own rule, a cell is partly crystallised if its cations' strongest Bragg peak is over half a perfect crystal's. Glassy ones have 0.15 to 0.4 of it, and some lie between.", "The hybrid's gaps of these glasses can miss those of real films by about 2 eV either way. Silica's is 9.9 eV against a measured 8.9 (Afanas'ev and Stesmans, 2000)."], "quench_ps": 13.8, "partly_crystallised": false, "density_g_cm3": 5.422, "optical_permittivity_zz": 2.904, "gap_ev": {"r2scan": 4.725, "hse06": 5.791, "dielectric_dependent_pbe0": 7.442, "dielectric_dependent_pbe0_with_vibrations": 7.231}, "cations": {"Ho": {"anions_around": 6.85, "median_bond_angstrom": 2.306}, "Si": {"anions_around": 4.0, "median_bond_angstrom": 1.628}}, "largest_force_left_ev_angstrom": 0.029, "structure_from_learned_potential": {"lattice_angstrom": [[11.661, 0.0, 0.0], [0.0, 11.661, 0.0], [0.0, 0.0, 11.661]], "sites_fractional": [["O", 0.5112, 0.9081, 0.269], ["Ho", 0.718, 0.5629, 0.9099], ["O", 0.7863, 0.1438, 0.7331], ["O", 0.401, 0.5081, 0.2872], ["Ho", 0.9159, 0.1507, 0.5707], ["O", 0.577, 0.5719, 0.7737], ["Ho", 0.6287, 0.855, 0.9005], ["O", 0.2362, 0.7119, 0.9471], ["O", 0.4158, 0.0979, 0.8229], ["Si", 0.6489, 0.4091, 0.2075], ["O", 0.32, 0.8931, 0.1469], ["Si", 0.9326, 0.4278, 0.7319], ["O", 0.9952, 0.3737, 0.8507], ["Si", 0.3523, 0.1608, 0.9319], ["O", 0.5577, 0.3027, 0.223], ["O", 0.226, 0.2788, 0.4012], ["O", 0.0762, 0.4734, 0.4408], ["Si", 0.2496, 0.5869, 0.6884], ["Ho", 0.4303, 0.9502, 0.6975], ["O", 0.8696, 0.5529, 0.5286], ["O", 0.5525, 0.7244, 0.6034], ["Ho", 0.3751, 0.3211, 0.2928], ["Ho", 0.1301, 0.0412, 0.7839], ["O", 0.4751, 0.7849, 0.8058], ["Si", 0.8631, 0.0533, 0.8018], ["O", 0.8976, 0.7983, 0.0869], ["O", 0.2688, 0.9008, 0.7799], ["O", 0.2323, 0.4839, 0.7801], ["Ho", 0.435, 0.4138, 0.7907], ["Si", 0.9727, 0.6186, 0.595], ["O", 0.7173, 0.1102, 0.2609], ["O", 0.1004, 0.8964, 0.1323], ["Si", 0.8037, 0.0071, 0.2965], ["O", 0.0233, 0.5358, 0.6977], ["O", 0.7295, 0.407, 0.3189], ["Si", 0.149, 0.5916, 0.4402], ["O", 0.43, 0.7076, 0.1675], ["Si", 0.1117, 0.2283, 0.3346], ["O", 0.866, 0.0188, 0.4248], ["Si", 0.4376, 0.2691, 0.5801], ["O", 0.598, 0.9813, 0.7597], ["Ho", 0.2123, 0.7342, 0.1615], ["Si", 0.4555, 0.0566, 0.4498], ["O", 0.8465, 0.5897, 0.1499], ["O", 0.5341, 0.2853, 0.6802], ["O", 0.5952, 0.0536, 0.4625], ["O", 0.8071, 0.9595, 0.8866], ["Si", 0.1288, 0.3268, 0.1204], ["Si", 0.2019, 0.7942, 0.8404], ["O", 0.5327, 0.9053, 0.0581], ["O", 0.8118, 0.4875, 0.7547], ["O", 0.3751, 0.2957, 0.9125], ["O", 0.625, 0.3719, 0.893], ["Ho", 0.2183, 0.0564, 0.1295], ["O", 0.7218, 0.3826, 0.0924], ["O", 0.0163, 0.2405, 0.4363], ["O", 0.109, 0.1552, 0.6433], ["O", 0.1799, 0.6989, 0.7351], ["O", 0.9216, 0.6302, 0.9334], ["O", 0.6336, 0.1727, 0.9993], ["O", 0.3324, 0.3401, 0.6338], ["O", 0.1256, 0.1031, 0.2834], ["O", 0.2442, 0.2583, 0.1562], ["Ho", 0.8986, 0.3976, 0.4138], ["O", 0.3863, 0.6021, 0.6993], ["O", 0.969, 0.1316, 0.8658], ["Ho", 0.1173, 0.5504, 0.9207], ["Si", 0.4514, 0.8515, 0.159], ["Ho", 0.5495, 0.0837, 0.1594], ["O", 0.8247, 0.2726, 0.9444], ["O", 0.0806, 0.8585, 0.8654], ["O", 0.0569, 0.6839, 0.5037], ["O", 0.4291, 0.121, 0.327], ["O", 0.4196, 0.9293, 0.4974], ["O", 0.7399, 0.882, 0.2964], ["Ho", 0.6034, 0.1582, 0.7999], ["Si", 0.9731, 0.8794, 0.1815], ["Ho", 0.9066, 0.8034, 0.8286], ["Si", 0.6941, 0.297, 0.9871], ["O", 0.794, 0.2648, 0.4923], ["O", 0.7518, 0.7745, 0.5006], ["O", 0.9406, 0.9821, 0.7074], ["O", 0.0676, 0.6426, 0.0938], ["O", 0.9739, 0.8055, 0.2981], ["O", 0.5921, 0.5352, 0.1772], ["O", 0.2178, 0.115, 0.9344], ["O", 0.2, 0.6506, 0.3301], ["O", 0.0583, 0.328, 0.2439], ["Ho", 0.1512, 0.3245, 0.572], ["Ho", 0.6488, 0.2303, 0.3973], ["Ho", 0.9133, 0.8377, 0.4678], ["Si", 0.4892, 0.6042, 0.2513], ["O", 0.6695, 0.7069, 0.0187], ["O", 0.2325, 0.5634, 0.553], ["O", 0.7363, 0.7287, 0.8002], ["O", 0.1581, 0.4412, 0.054], ["O", 0.5734, 0.6802, 0.3323], ["O", 0.9021, 0.9984, 0.1957], ["Ho", 0.5901, 0.8429, 0.4348], ["Ho", 0.7283, 0.6457, 0.6316], ["O", 0.3969, 0.1154, 0.0579], ["O", 0.9571, 0.3387, 0.6311], ["Ho", 0.718, 0.7158, 0.1924], ["Si", 0.9344, 0.6597, 0.0723], ["Si", 0.9591, 0.2589, 0.9282], ["Si", 0.4998, 0.6784, 0.7228], ["O", 0.4058, 0.1317, 0.5633], ["O", 0.0407, 0.2515, 0.0376], ["O", 0.9165, 0.7307, 0.6542], ["O", 0.4847, 0.3141, 0.4585]]}, "structure_after_r2scan": {"lattice_angstrom": [[12.306, -0.285, -0.133], [-0.285, 11.264, 0.23], [-0.133, 0.23, 11.016]], "sites_fractional": [["O", 0.4846, 0.8947, 0.2673], ["Ho", 0.712, 0.5466, 0.9176], ["O", 0.7808, 0.1533, 0.7337], ["O", 0.4129, 0.5018, 0.286], ["Ho", 0.9177, 0.17, 0.5634], ["O", 0.5529, 0.5519, 0.8008], ["Ho", 0.6381, 0.8484, 0.9019], ["O", 0.2051, 0.7142, 0.9358], ["O", 0.439, 0.0982, 0.8519], ["Si", 0.6359, 0.4083, 0.2016], ["O", 0.3197, 0.8827, 0.1151], ["Si", 0.9198, 0.4301, 0.7341], ["O", 0.967, 0.373, 0.866], ["Si", 0.3756, 0.1547, 0.9628], ["O", 0.5565, 0.2899, 0.2271], ["O", 0.2196, 0.2971, 0.3954], ["O", 0.0607, 0.4922, 0.4174], ["Si", 0.2519, 0.5965, 0.6783], ["Ho", 0.4318, 0.9531, 0.723], ["O", 0.873, 0.5634, 0.5136], ["O", 0.5641, 0.6967, 0.5955], ["Ho", 0.3773, 0.3122, 0.2917], ["Ho", 0.135, 0.0617, 0.8116], ["O", 0.4864, 0.7774, 0.8022], ["Si", 0.851, 0.0468, 0.7863], ["O", 0.9211, 0.7899, 0.0827], ["O", 0.2615, 0.9219, 0.7881], ["O", 0.2237, 0.4877, 0.7744], ["Ho", 0.4042, 0.4144, 0.7944], ["Si", 0.9673, 0.6297, 0.5945], ["O", 0.7387, 0.1501, 0.2548], ["O", 0.1034, 0.8928, 0.1611], ["Si", 0.8086, 0.0322, 0.2766], ["O", 0.011, 0.5485, 0.7125], ["O", 0.7024, 0.4318, 0.3263], ["Si", 0.1355, 0.6103, 0.434], ["O", 0.4257, 0.6964, 0.1418], ["Si", 0.1093, 0.2387, 0.3274], ["O", 0.8604, 0.0356, 0.4154], ["Si", 0.4328, 0.2645, 0.5894], ["O", 0.6011, 0.987, 0.7624], ["Ho", 0.2068, 0.7319, 0.1441], ["Si", 0.4379, 0.0448, 0.452], ["O", 0.867, 0.5838, 0.2044], ["O", 0.5198, 0.2998, 0.6965], ["O", 0.5662, 0.0633, 0.4107], ["O", 0.8068, 0.9456, 0.8832], ["Si", 0.1527, 0.3173, 0.0969], ["Si", 0.1858, 0.8052, 0.8207], ["O", 0.5347, 0.9013, 0.0475], ["O", 0.8056, 0.4908, 0.7421], ["O", 0.3946, 0.2975, 0.9407], ["O", 0.6957, 0.3409, 0.8866], ["Ho", 0.2475, 0.0502, 0.1776], ["O", 0.7264, 0.3825, 0.1018], ["O", 0.0151, 0.2618, 0.4242], ["O", 0.1066, 0.1695, 0.6554], ["O", 0.1935, 0.7167, 0.7063], ["O", 0.9037, 0.6057, 0.9526], ["O", 0.6542, 0.152, 0.0143], ["O", 0.325, 0.3265, 0.6318], ["O", 0.1184, 0.1045, 0.2923], ["O", 0.2561, 0.2517, 0.1533], ["Ho", 0.893, 0.425, 0.3776], ["O", 0.3829, 0.6062, 0.6849], ["O", 0.9585, 0.1208, 0.8565], ["Ho", 0.1005, 0.5466, 0.9131], ["Si", 0.4433, 0.8443, 0.1386], ["Ho", 0.5746, 0.0643, 0.1802], ["O", 0.8586, 0.2363, 0.0219], ["O", 0.0659, 0.8604, 0.8308], ["O", 0.0569, 0.7002, 0.5092], ["O", 0.3612, 0.0943, 0.3436], ["O", 0.4338, 0.9122, 0.5186], ["O", 0.7147, 0.9229, 0.2587], ["Ho", 0.6109, 0.1713, 0.8103], ["Si", 0.9746, 0.8858, 0.1875], ["Ho", 0.8942, 0.7868, 0.852], ["Si", 0.732, 0.2721, 0.0106], ["O", 0.8034, 0.286, 0.4814], ["O", 0.747, 0.7826, 0.4757], ["O", 0.9066, 0.9848, 0.673], ["O", 0.064, 0.6162, 0.0995], ["O", 0.9304, 0.8163, 0.3096], ["O", 0.5742, 0.5215, 0.139], ["O", 0.2483, 0.1041, 0.9593], ["O", 0.1981, 0.6802, 0.3296], ["O", 0.072, 0.3289, 0.2115], ["Ho", 0.1472, 0.3418, 0.5673], ["Ho", 0.6523, 0.2451, 0.4061], ["Ho", 0.9028, 0.8654, 0.4943], ["Si", 0.4948, 0.5987, 0.2257], ["O", 0.7055, 0.7083, 0.0368], ["O", 0.2184, 0.5573, 0.5432], ["O", 0.7297, 0.7134, 0.7961], ["O", 0.1871, 0.4379, 0.0267], ["O", 0.5834, 0.6786, 0.3057], ["O", 0.9056, 0.0076, 0.1786], ["Ho", 0.5787, 0.8357, 0.4287], ["Ho", 0.7321, 0.6388, 0.6174], ["O", 0.4196, 0.1135, 0.098], ["O", 0.9619, 0.3478, 0.6341], ["Ho", 0.7478, 0.7298, 0.224], ["Si", 0.9375, 0.6406, 0.0939], ["Si", 0.9621, 0.2405, 0.9383], ["Si", 0.503, 0.6646, 0.7218], ["O", 0.4173, 0.1177, 0.5814], ["O", 0.0785, 0.2314, 0.0042], ["O", 0.9048, 0.7342, 0.6571], ["O", 0.4832, 0.3029, 0.4599]]}, "run_times": ["r²SCAN and HSE06 on the channel's crystal in our DFT code (8 atoms): 26 s on 16 vCPUs (Intel Xeon).", "melt, quench and vibrations of the glass with PET-MAD, 6 runs (110 atoms): 1,459 to 1,512 s each on 4 vCPUs (AMD EPYC).", "r²SCAN relaxation of the glass in our DFT code, 6 runs (110 atoms): 157 to 407 s each on 16 vCPUs (AMD EPYC, Intel Xeon).", "levels of the glass in our DFT code, once with HSE06 and twice with dielectric-dependent PBE0, 6 runs (110 atoms): 217 to 561 s each on 16 vCPUs (AMD EPYC, Intel Xeon).", "melt and quench of the insulator on the channel with PET-MAD, 10 runs (225 atoms): 557 to 1,465 s each on 16 vCPUs (AMD EPYC, Intel Xeon).", "r²SCAN relaxation of the stack in our DFT code, 10 runs (225 atoms): 136 to 339 s each on 16 vCPUs (AMD EPYC, Intel Xeon)."]}